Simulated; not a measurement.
{"formula": "SrFePdP", "space_group": "P4/nmm", "property": "altermagnetism and spin splitting", "method": {"name": "r²SCAN", "program": "dft", "known_error": "Its classing of a given order agreed with a second analysis for all 137 antiferromagnets in our tests, so it is as sure as the calculated order and structure."}, "notes": ["In the calculated order, spins are opposed in half of the Fe–Fe pairs at 2.71 Å and in all at 3.83 Å. The real crystal's pattern can be another.", "The remaining notes are on the crystal's structure and ground state.", "r²SCAN puts the magnetic metals Cr, Fe and Co too low in energy beside many of their compounds, so one that has been made can seem unstable, most of all where that element is among its competing phases.", "In square sheets of Fe in tetrahedra, r²SCAN gives moments that are too large, and often a gap. Real crystals with such sheets are mostly metals, with smaller moments or, as in FeSe and LiFeAs, no magnetic order.", "r²SCAN can give a metal moments that are too large, or that the real one lacks, and can choose the wrong order."], "caution": "The crystal's structure or ground state is in some doubt; see the notes after the results.", "values": {"is_altermagnet": false, "largest_spin_moment_within_a_sphere_μB": 2.48}, "structure": {"origin_choice": 2, "cell": {"a": 3.83, "c": 10.766}, "sites": [["Sr", "2c", 0.25, 0.25, 0.2719], ["Fe", "2a", 0.75, 0.25, 0], ["Pd", "2b", 0.75, 0.25, 0.5], ["P", "2c", 0.25, 0.25, 0.881]], "relaxed_in": "r²SCAN", "starting_structure": "a calculated one from the Alexandria database"}, "ground_state": {"method": "r²SCAN", "program": "dft", "energy_above_hull_meV_per_atom": 187, "magnetic_order": "antiferromagnetic"}, "notes_on_the_results": {"notes": ["It isn't an altermagnet, since a translation takes one spin's atoms to the other's, which makes the two spins' bands the same at every k-point. None of the orders that were searched is one.", "The remaining notes are on the crystal's structure and ground state.", "In its magnetic order, a distortion strains the crystal by up to 0.9%, which is averaged out in the structure that is given."]}}